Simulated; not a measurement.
{"formula": "CaNi4Zn", "space_group": "F-43m", "property": "plasma frequency and Fermi velocity", "method": {"name": "r²SCAN", "program": "The DFT code and BoltzTraP2 26.3.1", "known_error": "In our tests on 28 metals, its plasma frequencies missed the measured ones by 13% in the median and were mostly too high, most of all in the magnets Fe and FeSn, at 1.7 and 2.6 times the measured."}, "notes": ["BoltzTraP2 interpolated the bands from 104 irreducible k-points. The sums over the Fermi surface are at 300 K, without spin–orbit coupling. The plasma frequency is Drude's, unscreened. All electrons are taken to have one mean free path λ, which isn't calculated. Correlations that make electrons heavier are left out.", "These are the figures of the magnetic order that is given, and can change much with that order."], "caution": "The crystal's structure or ground state is in some doubt; see the notes after the results.", "structure": {"cell": {"a": 6.848}, "sites": [["Ca", "4a", 0, 0, 0], ["Ni", "16e", 0.624, 0.624, 0.624], ["Zn", "4c", 0.25, 0.25, 0.25]], "relaxed_in": "r²SCAN", "starting_structure": "a calculated one from the Alexandria database"}, "values": {"plasma_frequency_eV": 3.19, "rms_fermi_velocity_1e5_m_per_s": 2.07, "resistivity_times_mean_free_path_1e-16_ohm_m2": 13.8, "spin_polarisation_of_current_percent": 17}, "ground_state": {"method": "r²SCAN", "program": "dft", "energy_above_hull_meV_per_atom": 70, "magnetic_order": "ferromagnetic"}, "notes_on_the_results": {"notes": ["The mean plasma frequency is 2.44 eV for the majority spin and 2.05 eV for the minority spin, which add in squares. In these sums the two spins have 0.12 and 1.10 states per eV and atom, with root-mean-square velocities of 5.13 and 1.40 × 10⁵ m/s. With one relaxation time, the current's spin polarisation is 17%, in favour of the majority spin.", "The remaining notes are on the crystal's structure and ground state.", "The crystal lies 70 meV per atom above another structure of this formula, one built by analogy with a form of LaNi₄Zn, in space group P-6m2.", "DFT often gives a metal weak moments that the real one lacks, so this one's may not be real."]}, "run_times": {"this_property": ["r²SCAN single point with band energies, 2 runs (6 atoms, 10×10×10 k-mesh, spin-polarised): 37 s (bands at 45 k-points) and 49 s (bands at 104 k-points) on 4 vCPUs (Intel Xeon).", "r²SCAN single point with band energies (6 atoms, 10×10×10 k-mesh, bands at 320 k-points, spin-polarised): 14 s on 16 vCPUs (AMD EPYC).", "BoltzTraP2, band interpolation and Boltzmann transport, 2 runs (6 atoms, 14 bands): 11 s (45 irreducible k-points) and 17 s (104 irreducible k-points) on 4 vCPUs (AMD EPYC).", "Together these used 11 vCPU-minutes."]}}